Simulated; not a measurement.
{"material": "amorphous Hf₅₈La₂₃Si₁₄Al₅ oxynitride with 50% N", "nominal_atomic_percent": {"Al": 2.01, "Hf": 23.31, "La": 9.24, "N": 29.9, "O": 29.9, "Si": 5.63}, "how_its_cells_were_made": "The learned potential PET-MAD-S 1.6 cooled 6 melts of about 98 atoms (starting temperature 4400 to 4500 K) at 97 to 99 K/ps, with its pressure corrected to DFT's, to 45% of their starting temperature, and then to 300 K in a few ps. VASP, in r²SCAN+rVV10 without spin, then relaxed each glass's atoms and volume at 0 K. Springs kept the hot anions from pairing. So fast a quench leaves more disorder than a real glass has, and the composition may really crystallise or unmix.", "cell": "Number 3 of 6. One cell's values scatter about the glass's.", "atoms_in_the_cell": {"Al": 2, "Hf": 23, "La": 9, "N": 29, "O": 29, "Si": 5}, "structure": {"method": "A learned potential's quench, last relaxed in r²SCAN+rVV10 by our DFT code.", "cubic_cell_side_angstrom": 11.028, "positions_angstrom": {"Al": [[5.56, 5.56, 8.43], [7.71, 0.64, 7.81]], "Hf": [[1.88, 1.46, 4.61], [8.63, 8.95, 9.7], [0.45, 7.8, 7.45], [10.46, 6.16, 9.93], [7.89, 0.32, 4.56], [4.74, 2.94, 1.58], [10.74, 10.92, 7.17], [2.76, 10.69, 7.93], [8.19, 1.22, 1.69], [7.82, 3.39, 7.14], [3.45, 7.23, 7.75], [2.07, 8.69, 10.26], [9.53, 8.01, 4.89], [5.26, 1.02, 6.25], [6.08, 9.07, 7.21], [3.45, 3.36, 7.82], [9.62, 1.03, 10.0], [4.73, 0.05, 3.0], [2.57, 1.43, 0.04], [0.36, 10.6, 1.82], [6.19, 6.42, 5.38], [10.93, 3.44, 8.07], [8.86, 6.18, 7.17]], "La": [[2.49, 9.14, 4.76], [2.66, 5.0, 10.58], [7.49, 4.12, 10.68], [5.79, 0.05, 10.53], [10.9, 3.5, 1.54], [7.77, 8.88, 2.09], [1.41, 5.33, 5.05], [7.29, 4.37, 3.28], [4.64, 6.8, 2.39]], "N": [[3.28, 2.72, 9.74], [9.13, 7.43, 0.21], [8.67, 2.24, 3.57], [9.23, 4.75, 8.65], [0.33, 6.08, 1.18], [1.66, 0.06, 3.24], [7.3, 1.59, 6.25], [1.04, 9.6, 8.4], [9.77, 3.3, 6.29], [4.68, 5.33, 4.48], [9.27, 2.41, 0.38], [0.98, 8.85, 0.99], [5.29, 2.65, 3.49], [1.36, 6.99, 9.24], [2.1, 7.17, 6.27], [5.48, 7.03, 7.24], [6.65, 8.83, 9.26], [6.76, 0.02, 2.76], [8.33, 10.66, 11.02], [9.69, 7.51, 8.52], [3.99, 9.35, 7.09], [7.44, 5.0, 5.9], [4.17, 0.78, 1.17], [3.76, 5.28, 8.42], [10.42, 6.42, 5.99], [5.5, 4.78, 1.36], [8.92, 4.97, 1.64], [8.99, 10.42, 8.16], [11.02, 1.47, 8.47]], "O": [[6.52, 2.16, 0.72], [3.05, 10.62, 9.96], [9.55, 10.85, 2.43], [2.55, 3.12, 1.29], [8.08, 1.96, 8.91], [3.79, 1.32, 7.56], [6.35, 4.02, 8.47], [2.82, 3.32, 4.48], [1.63, 0.27, 6.22], [1.63, 3.77, 7.08], [5.75, 8.39, 0.7], [9.68, 7.4, 2.96], [0.57, 0.88, 0.33], [10.9, 9.14, 5.83], [4.26, 9.16, 3.27], [6.26, 10.33, 5.54], [0.28, 2.74, 4.11], [4.04, 8.02, 9.72], [6.78, 7.03, 3.52], [0.47, 4.29, 9.99], [1.81, 7.21, 3.27], [2.8, 7.1, 0.82], [9.92, 0.76, 5.38], [6.06, 6.28, 9.97], [7.83, 7.8, 6.2], [4.81, 3.11, 6.14], [6.04, 0.08, 8.06], [3.86, 0.61, 4.79], [8.46, 9.5, 4.31]], "Si": [[9.69, 6.47, 1.55], [9.86, 2.37, 4.86], [1.4, 7.32, 1.68], [4.44, 3.66, 4.59], [5.64, 7.83, 10.2]]}}, "density": {"method": "The volume that VASP's r²SCAN+rVV10 gave after the learned potential's quench.", "known_error": "It was 4% from the measured density (root mean square) in 45 oxide glasses and dense films.", "g_per_cm3": 7.95}, "thermal_conductivity": {"method": "Calculated by the harmonic theory of Allen and Feldman, in r²SCAN+rVV10 without spin, by our plane-wave PAW DFT code. That relaxed the cell's atoms again at its volume, to 0.003 eV/Å, and found its force constants by perturbation theory, at 500 eV and Γ. They were interpolated to 4×4×4 wavevectors, with the long-ranged forces of the Born charges. A mode's diffusivity sums its couplings to the others by the heat flux, and we gave that sum's delta function a Gaussian's standard deviation of 1.2 meV, which is four spacings of the lower half of the modes. The modes have Bose–Einstein statistics, and the structure is frozen at every temperature. Anharmonicity, the long free paths of sound waves, any electrons' heat and a film's interfaces are left out.", "known_error": "It usually reads low, and it failed its check on films. For about 55 bulk oxide glasses at room temperature, it gave a median 0.8 of the measured value, and 0.65 to 1.1 for eight in ten. About a quarter of those were measured as diffusivities, which we multiplied by our own heat capacities. For 19 oxide and nitride films the median was 0.8 too, but that range was 0.5 to 1.6, and it predicted the changes between one laboratory's films no better than assuming none. In–Zn and In–Ga–Zn oxides read 0.45 to 0.75, and no oxide of Hf or Zr could be checked. Other temperatures are nearly unchecked, and the cold values can be much lower still, as Si₃N₄'s was at 100 K.", "at_300_k_w_per_m_k": 0.697, "along_x_y_and_z_at_300_k_w_per_m_k": [0.673, 0.729, 0.69], "by_temperature_w_per_m_k": {"100 K": 0.372, "150 K": 0.491, "200 K": 0.581, "250 K": 0.648, "300 K": 0.697, "400 K": 0.76, "500 K": 0.796, "600 K": 0.819}}, "dielectric_response": {"method": "Perturbation theory in r²SCAN+rVV10 by our DFT code, on a shifted 2×2×2 mesh, with the ions' part from the harmonic modes at Γ. One soft mode can dominate that part in a cell.", "known_error": "These weren't themselves checked against measurements. In 356 oxide cells both constants were a median 2% above those of a method in VASP, whose static constant erred by about 25% against measured oxides. That one was 1.6 to 1.8 times too high for five of nine films with much La or Zr, and only 0.4 to 0.6 of the four highest measured constants, those of Nb₂O₅, SrTa₂O₆, LaLuO₃ and a bismuth borate.", "electronic_dielectric_constant": 5.4, "static_dielectric_constant": 21.0, "mean_born_charges_e": {"Al": 2.57, "Hf": 4.6, "La": 4.16, "N": -3.14, "O": -2.57, "Si": 3.44}}, "run_times": ["r²SCAN+rVV10 relaxation, perturbation theory with a field and Allen–Feldman sums in our DFT code (97 atoms): 768 s on 16 vCPUs (AMD EPYC)."]}